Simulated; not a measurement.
{"formula": "Rb3Pb2PaO6", "space_group": "P-3m1", "property": "Bader charges", "method": {"name": "r²SCAN, with Bader's analysis of the density", "program": "our DFT code", "known_error": "In our tests on over 100 crystals, our DFT code's and VASP's mean charges of an element differed by 0.01 e in the median, and by about 0.3 e at most, in perchlorates, where our DFT code's match a calculation with all the electrons."}, "notes": ["A Bader charge is not an oxidation state: in a salt it's usually smaller, and in an alloy it also counts how the atoms share the space.", "Our own script averages the atoms' charges, and gives any maximum of the density on a bond between two like atoms of a non-metal or metalloid to those atoms.", "The values leave out spin–orbit coupling.", "The remaining notes are on the crystal's structure and ground state.", "Few compounds of Pa have been made, so a missing competing phase is likelier than usual.", "Where empty 5f levels set the gap, that in r²SCAN can be far narrower than a hybrid functional's, and we haven't tested it against measurement.", "With spin–orbit coupling a gap in r²SCAN is usually too narrow, so it needn't be nearer the real one than the gap without."], "structure": {"cell": {"a": 6.252, "c": 7.477}, "sites": [["Rb", "1a", 0, 0, 0], ["Rb", "2d", "1/3", "2/3", 0.3553], ["Pb", "2d", "1/3", "2/3", 0.8252], ["Pa", "1b", 0, 0, 0.5], ["O", "6i", 0.1633, 0.8367, 0.6709]], "relaxed_in": "r²SCAN", "starting_structure": "a calculated one from the Alexandria database"}, "values": {"mean_charges_e": {"Rb": 0.83, "Pb": 1.11, "Pa": 2.94, "O": -1.27}, "mean_basin_volumes_Å3": {"Rb": 25.6, "Pb": 31.9, "Pa": 15.6, "O": 16.2}}, "ground_state": {"method": "r²SCAN", "program": "our DFT code", "energy_above_hull_meV_per_atom": 0, "magnetic_order": "none"}, "run_times": {"this_property": ["Our DFT code, r²SCAN single point with Bader charges (12 atoms, 144 k-points): 22 s on 4 vCPUs (Intel Xeon)."]}}